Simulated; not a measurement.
{"formula": "Sr2AgAu6Ge", "space_group": "C2/m", "property": "Bader charges", "method": {"name": "r²SCAN, with Bader's analysis of the density", "program": "our DFT code", "known_error": "In our tests on over 100 crystals, our DFT code's and VASP's mean charges of an element differed by 0.01 e in the median, and by about 0.3 e at most, in perchlorates, where our DFT code's match a calculation with all the electrons."}, "notes": ["Sites are numbered by element in the order of the structure's list, and are given only where an element's atoms differ by 0.05 e or more.", "A Bader charge is not an oxidation state: in a salt it's usually smaller, and in an alloy it also counts how the atoms share the space.", "Our own script averages the atoms' charges, and gives any maximum of the density on a bond between two like atoms of a non-metal or metalloid to those atoms.", "Electrons between the atoms, as in an electride, count as an atom's unless the density has a maximum there.", "The values leave out spin–orbit coupling."], "values": {"mean_charges_e": {"Sr": 1.51, "Ag": -0.03, "Au": -0.55, "Ge": 0.32}, "charges_of_unlike_sites_e": {"Au1": -0.51, "Au2": -0.57}, "mean_basin_volumes_Å3": {"Sr": 20.1, "Ag": 21.1, "Au": 26.2, "Ge": 18.1}}, "structure": {"cell": {"a": 12.615, "b": 5.543, "c": 9.059, "beta": 131.66}, "sites": [["Sr", "4i", 0.2624, 0, 0.8029], ["Ag", "2a", 0, 0, 0], ["Au", "4i", 0.2481, 0, 0.3958], ["Au", "8j", 0.0023, 0.2487, 0.742], ["Ge", "2d", 0, 0.5, 0.5]], "relaxed_in": "r²SCAN", "starting_structure": "a calculated one from the Alexandria database"}, "ground_state": {"method": "r²SCAN", "program": "our DFT code", "energy_above_hull_meV_per_atom": 104, "magnetic_order": "none"}, "run_times": {"this_property": ["Our DFT code, r²SCAN single point with Bader charges (10 atoms, 384 k-points): 25 s on 16 vCPUs (Intel Xeon)."]}}